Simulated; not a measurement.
{"formula": "MoCr4Ga", "space_group": "F-43m", "property": "relaxed structure and formation energy", "method": {"name": "r²SCAN", "program": "dft", "known_error": "On alloys and other crystals with few anions or none in our tests, it missed measured formation enthalpies by 0.05 eV per atom and volumes by 1.5% on average. Its competing phases and elements may have used any of our builds. Put on one zero, their energies agreed within 0.13 meV per atom in nine of ten, but about one magnetic run in fifty ended in another state."}, "notes": ["A learned potential took the relaxation's first steps, and DFT finished it. No distortion of lower symmetry was looked for, except any that an order of spins or orbitals brings, so the crystal may be unstable against one.", "The hull is built from a list of measured and predicted phases of these elements, in the same method. Most of those were relaxed by a learned potential and then loosely by DFT, which in a few left the potential's cell as it was.", "In our tests the cohesive energies of 22 transition metals missed by 0.4 eV per atom on average, and a compound carries its elements' errors in proportion.", "The states at the Fermi level are averaged over about 0.1 eV.", "The formation energy is relative to bcc Mo, antiferromagnetic bcc Cr and α-Ga.", "Our list of phases has no other structure of this formula, so none was compared.", "r²SCAN puts the magnetic metals Cr, Fe and Co too low in energy beside many of their compounds, so one that has been made can seem unstable, most of all where that element is among its competing phases. In our tests, the formation energies of CoSb, Co₂P, Zr₂Co, HfCo₂, FeGe, FeSi and Cr₃Si lay about 0.1 to 0.2 eV per atom above measured ones, but those of Pt's alloys with Cr or Fe (CrPt₃, FePt, FePt₃ and Fe₃Pt) lay about as far below."], "structure": {"cell": {"a": 6.716}, "sites": [["Mo", "4a", 0, 0, 0], ["Cr", "16e", 0.6247, 0.6247, 0.6247], ["Ga", "4c", 0.25, 0.25, 0.25]], "relaxed_in": "r²SCAN", "before_relaxation": {"source": "a calculated one from the Alexandria database", "space_group": "F-43m", "cell": {"a": 6.763}, "sites": [["Mo", "4a", 0, 0, 0], ["Cr", "16e", 0.6246, 0.6246, 0.6246], ["Ga", "4c", 0.25, 0.25, 0.25]]}}, "values": {"formation_energy_eV_per_atom": 0.216, "energy_above_hull_meV_per_atom": 293, "cohesive_energy_eV_per_atom": 3.52, "band_gap_eV": 0.0, "states_at_fermi_level_per_eV_per_atom": 0.56, "unenhanced_sommerfeld_coefficient_mJ_per_K2_per_mol_of_atoms": 1.31, "density_g_per_cm3": 8.19, "volume_Å3_per_atom": 12.62, "magnetic_order": "none", "dimensions_of_bonding": 3, "is_polar": false, "nearest_neighbours_Å": {"Cr–Cr": 2.37, "Cr–Ga": 2.78, "Mo–Cr": 2.78}, "neighbours": {"Mo": "12 Cr at 2.78 Å and 4 Ga at 2.91 Å", "Cr": "6 Cr (3 at 2.37 and 3 at 2.38 Å), 3 Ga at 2.78 Å and 3 Mo at 2.78 Å [icosahedron]", "Ga": "12 Cr at 2.78 Å and 4 Mo at 2.91 Å"}, "lowest_mixture_of_other_formulas": [{"formula": "Cr4Ga", "space_group": "I4/m", "share_of_atoms": 0.556, "formation_energy_eV_per_atom": -0.062, "structure_is_from": "Alexandria"}, {"formula": "Mo3Ga", "space_group": "Pm-3n", "share_of_atoms": 0.222, "formation_energy_eV_per_atom": -0.187, "structure_is_from": "the Materials Project"}, {"formula": "Cr", "share_of_atoms": 0.222}], "energy_above_that_mixture_meV_per_atom": 293}, "notes_on_the_results": {"notes": ["No lower state came from starting with parallel or opposed spins."]}, "run_times": {"relaxation_and_ground_state": ["The learned potential PET-OMat, first guess at the structure, which DFT may not use (6 atoms): 7 s on 4 vCPUs (AMD EPYC).", "r²SCAN single point, 13 runs: from 5 s (6 atoms, 9×9×9 k-mesh, light settings) to 55 s (12 atoms, 256 k-points, spin-polarised, light settings) on 4 vCPUs, summing to 5.0 min.", "r²SCAN single point, 4 runs (12 atoms, spin-polarised, light settings): from 11 s to 17 s (both of those: 432 k-points) on 16 vCPUs (AMD EPYC), summing to 53 s.", "r²SCAN relaxation (6 atoms, 8×8×8 k-mesh, 4 steps): 17 s on 4 vCPUs (Intel Xeon).", "r²SCAN relaxation, 2 runs (6 atoms, 432 k-points, spin-polarised): 17 s (7 steps) and 20 s (8 steps) on 16 vCPUs.", "r²SCAN single point with band energies (6 atoms, 9×9×9 k-mesh, bands at 108 k-points): 15 s on 4 vCPUs (Intel Xeon).", "Together these used 47 vCPU-minutes."]}}